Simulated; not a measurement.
{"formula": "CrSb2", "space_group": "Pnnm", "property": "magnetic moments under pressure", "method": {"name": "r²SCAN, from cells of slightly less and more volume with the shape and atoms relaxed, at 0 K", "program": "dft", "known_error": "In our tests of r²SCAN on three strongly magnetic metals, the net moment's fall with pressure was within 12% of the measured one in two of them, but three times too small in YFe₂, and in 29 crystals whose d ln m/d ln V was 1 or more, another meta-GGA found no magnetic order in half, and typically differed by a factor of two in the rest."}, "notes": ["r²SCAN can give V, Cr or Mn moments that are too large, or that the real metal lacks, and may then make it far too soft. In one test, on ten metals in which a third or more of the atoms were of those elements and had at least 1 μB, three bulk moduli were 24 to 43% below the measured ones, and the rest within 18%.", "The values leave out spin–orbit coupling.", "The remaining notes are on the crystal's structure and ground state.", "r²SCAN puts the magnetic metals Cr, Fe and Co too low in energy beside many of their compounds, so one that has been made can seem unstable, most of all where that element is among its competing phases.", "r²SCAN can give a metal moments that are too large, or that the real one lacks, and can choose the wrong order.", "r²SCAN's large moments on Cr made several metals' volumes over 5% too large in our tests."], "caution": "The crystal's structure or ground state is in some doubt; see the notes after the results.", "values": {"log_moment_slope_with_log_volume": 0.93, "hydrostatic_bulk_modulus_GPa": 66.5}, "measured": ["Measured on CrSb2 (I4/mcm): bulk modulus 77 GPa (synchrotron powder XRD in a diamond anvil cell)."], "structure": {"cell": {"a": 6.086, "b": 6.952, "c": 3.323}, "sites": [["Cr", "2a", 0, 0, 0], ["Sb", "4g", 0.1766, 0.3649, 0]], "relaxed_in": "r²SCAN", "starting_structure": "a measured one from the Crystallography Open Database"}, "ground_state": {"method": "r²SCAN", "program": "dft", "energy_above_hull_meV_per_atom": 16, "magnetic_order": "antiferromagnetic"}, "notes_on_the_results": {"notes": ["With 2% less and more volume (steps of 0.02 in ln V), and the shape and atoms relaxed, in the same magnetic order, the pressure changes by +1.40 and −1.26 GPa, which is a bulk modulus of 66.5 GPa. Each 1% of volume changes a by 0.29%, b by 0.32% and c by 0.38%.", "The integral of the spin density's size, which is 1.24 μB per atom, changes by −1.84% when squeezed and by +1.86% when stretched, so d ln m/d ln V is 0.93.", "The remaining notes are on the crystal's structure and ground state.", "In its magnetic order, a distortion strains the crystal by up to 0.2% and shifts atoms by up to 0.02 Å, which is averaged out in the structure that is given."]}, "run_times": {"this_property": ["r²SCAN relaxation in a fixed cell, 7 runs (12 atoms, 308 k-points, spin-polarised): from 18 s (1 step) to 83 s (4 steps) on 16 vCPUs (AMD EPYC), summing to 5.9 min."]}}